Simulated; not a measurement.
{"reaction": "[Mg(C₂H₆O₇P₂)(H₂O)₄] ⇌ [Mg(C₂H₅O₇P₂)(H₂O)₄]⁻ + H⁺", "what": "Loss of a proton from Mg(II) with 1 × 1-hydroxyethane-1,1-diphosphonate, at a net charge of 0", "ligand": {"name": "1-hydroxyethane-1,1-diphosphonate", "as_a_neutral_molecule": "C₂H₈O₇P₂", "SMILES_without_its_movable_protons,_and_with_its_donors_numbered": "[O-:1]P([O-:2])(=[O:3])C(C)([O-:7])P([O-:4])([O-:5])=[O:6]"}, "about": "An equilibrium in water at 25 °C and infinite dilution, of the sort that decides what wet etches, cleans and polishes dissolve and keep in solution. A complex here has one central atom, and is given in its lowest form found, with whatever number of bound waters that has. Ions and ligands are crossed to fill series, so many of these species would really precipitate, polymerise or react further, or form too slowly to be seen, and none of that is considered.", "series": ["Loss of a proton from M(II) with 1 × 1-hydroxyethane-1,1-diphosphonate, at a net charge of 0", "Loss of a proton from Mg(II) with 1 × L, at a net charge of 0", "Loss of a proton from Mg(II) with n × 1-hydroxyethane-1,1-diphosphonate, at a net charge of +2 − 2n", "Loss of a proton from Mg(II) with 1 × 1-hydroxyethane-1,1-diphosphonate, at a net charge of q"], "method": {"solvent": "There are two models of the water, both inside a continuum. The fuller one gives each solute 12 explicit outer waters, beyond any that are bound to its centre. The other has no outer waters. The continuum has no hydrogen bonds, and hydrates small or highly charged ions too weakly, so without outer waters a reaction that neutralises charge is often too favourable by many powers of ten.", "structures": "The learned potential OrbMol-v2, with a cheap continuum and corrections from DFT, searched the number of bound waters, the donors, the protons' places, the shape and the conformation. The lowest forms were then relaxed in B3LYP-D4 by PySCF, in C-PCM water with SMD's radii, with def2-SVP on H to F, def2-TZVP on heavier atoms (less the main groups' f functions), and diffuse functions on N, chalcogens and halogens. They were ranked by their free energy in ωB97M-V, the main method, less 8 kJ/mol for each bound water, which is our estimate of its gain from outer waters. The lowest was given outer waters, as were any close second and any likely form with one or two more bound waters, which may last only among outer ones. The lowest of those was then taken, by that method and the potential's vibrations, or by DFT's own where those were in doubt. It's used in every method. The model with no outer waters uses the form from which that cluster was begun, which needn't be its own lowest. Except under its clusters, a species is described below as it is with no outer waters.", "outer_waters": "The learned potential searched about 250 arrangements of the outer waters on that form, and B3LYP-D4 relaxed the whole of the likeliest cluster in which the solute keeps its protons and ligands. Its vibrations are from one-sided differences of DFT's forces, less the potential's estimate of their anharmonic error. A solute X has the chemical potential of X(H₂O)₁₂, less that of (H₂O)₁₂ at a twelfth of the liquid's concentration. One minimum so stands for the liquid's many arrangements. Bound waters may come off as it relaxes, which leaves more than 12 outer ones, and those further ones are subtracted at water's own chemical potential. The solute's conformation isn't searched again among the waters, so it may keep an inner hydrogen bond that they would really open. A free ligand, or an ion with only water's ligands, usually has the mean of two or three independent searches. Any CCSD(T) value with outer waters is ωB97M-V's, plus what CCSD(T) changes in the reaction without them, in which each proton is for this counted as H₃O⁺ less H₂O. There is none if a species has another form among the waters.", "free_energies": "All methods share the terms for nuclear motion: a rigid rotor with B3LYP-D4's unscaled harmonic vibrations, from differences of its forces, with Grimme's free-rotor entropy for modes under about 100 cm⁻¹. Small imaginary wavenumbers, which waters' nearly free turns often give, count as real. The terms include the spin's multiplicity and the symmetry number, which for a complex and its clusters is that of its donors on the nearest ideal polyhedron, halved if it's chiral and its ligand isn't. A linear complex has the whole molecule's, if that is larger. Other forms, conformers and orbital degeneracy aren't counted. Solutes are at 1 mol/L, and water is the pure liquid.", "energies": "Final energies are single points by PySCF, in the def2-TZVPD basis with density fitting, in SMD's continuum of water at 25 °C, with SMD18's radii for Br and I and at least 2 Å for each metal. Elements past Kr have def2's scalar-relativistic core potentials, and there is no other relativity, no spin–orbit coupling and no counterpoise correction. The second continuum is C-PCM, with 1.2 times the van der Waals radii (1.32 Å for H, and at least 2.4 Å for metals) and no surface tensions. The values in a vacuum are on the same structures. There most ions with two or more negative charges don't bind their last electrons, which only the basis holds in.", "water": "With outer waters, a water molecule's chemical potential is the step from (H₂O)₁₂ to (H₂O)₁₃, by the means of about 16 searches of each. Without them, it's that of one molecule in the continuum, at 55.34 mol/L.", "protons": "With outer waters, the proton's chemical potential is calculated, as the step from (H₂O)₁₂ to H⁺(H₂O)₁₂. Without them it isn't calculated: its hydration free energy is −1112.5 kJ/mol, which Tissandier and colleagues derived from measurements (as given by Kelly, Cramer and Truhlar, J. Phys. Chem. B 111, 408).", "properties": "Charges, spins and Wiberg's bond orders are of ωB97M-V's orbitals in SMD, in intrinsic atomic orbitals that are built on the free atoms' Hartree–Fock orbitals. The frontier levels are that calculation's too, where the lowest empty one is often a diffuse state, and the dipole is about the centre of mass.", "tests": "Of 464 species that were searched again with twice the starts, 13 came out over 14 kJ/mol lower with outer waters, which is 2.5 powers of ten in a constant, and 13 as much higher. The largest fall was 25 kJ/mol. Of 925 searches of outer waters on ions that had several, 1 ended over 25 kJ/mol above their middle one, or the lower of two. Such a stray is left out, but wouldn't be noticed in a complex with a ligand, which nearly always has only one. In 189 reactions with no outer waters, ωB97M-V/def2-QZVPPD was 2.9 kJ/mol from the main method on average (4.2% of their free energies' mean size). In 189 reactions with no outer waters, ωB97M-V by Psi4 was 0.9 kJ/mol from the main method on average (1.3% of their free energies' mean size).", "runs": "The runs below include those on rival forms, whose warnings needn't apply to the forms that are used."}, "results": [{"model": "with 12 outer waters", "equation": "[Mg(C₂H₆O₇P₂)(H₂O)₄] ⇌ [Mg(C₂H₅O₇P₂)(H₂O)₄]⁻ + H⁺", "known_error": "Against 183 pKa values of complexes and oxoacids that were measured, or follow from measured constants, ωB97M-V's values with 12 outer waters were 1.6 powers of ten off on average (26% of their mean size), with a mean error of −0.3. The other methods' average misses were: PBE0-D3(BJ) 2.2, r²SCAN-D4 2.6, CCSD(T) 2.1 (on 81). Between like-charged cases that differ only in the ion or the ligand, the 1548 changes were off by 55% of their measured mean size, and 90% of the 1221 of a power of ten or more had the right sign. Within one oxidation state, the 563 changes were off by 80% of their measured mean size, and 85% of the 362 of a power of ten or more had the right sign. The check of ωB97M-V, whose marks were 2 powers of ten, 50% and 85%, was missed. For the 50 with this case's charges, the mean error was −1.0, with a standard deviation of 2.2. For the 5 with this ion, the mean error was −1.9, with a standard deviation of 2.0. For the 4 with this ligand, the mean error was +0.4.", "scatter": "Independent searches of one solute's outer waters scatter by about 6 kJ/mol, which here is a standard deviation of about 1.4 in the value.", "pKa": {"ωB97M-V": 7.1, "PBE0-D3(BJ)": 6.4, "r²SCAN-D4": 6.4}, "agreement": "The 3 methods agree in sign, and span 0.7, or 10% of ωB97M-V's value. They share the structures and the model of the water, whose errors aren't in that spread."}, {"model": "with no outer waters", "equation": "[Mg(C₂H₆O₇P₂)(H₂O)₄] ⇌ [Mg(C₂H₅O₇P₂)(H₂O)₄]⁻ + H⁺", "known_error": "Against 184 pKa values of complexes and oxoacids that were measured, or follow from measured constants, ωB97M-V's values with no outer waters were 3.7 powers of ten off on average (61% of their mean size), with a mean error of −1.6. The other methods' average misses were: PBE0-D3(BJ) 3.7, r²SCAN-D4 3.6, LC-ωPBE-D3(BJ) 3.8, CCSD(T) 4.3 (on 98). Between like-charged cases that differ only in the ion or the ligand, the 1583 changes were off by 91% of their measured mean size, and 87% of the 1256 of a power of ten or more had the right sign. Within one oxidation state, the 564 changes were off by 118% of their measured mean size, and 85% of the 363 of a power of ten or more had the right sign. The check of ωB97M-V, whose marks were 2 powers of ten, 50% and 85%, was missed. For the 51 with this case's charges, the mean error was −1.4, with a standard deviation of 3.9. For the 5 with this ion, the mean error was −0.4, with a standard deviation of 2.3. For the 4 with this ligand, the mean error was +0.4.", "pKa": {"ωB97M-V": 5.2, "PBE0-D3(BJ)": 7.7, "r²SCAN-D4": 6.1, "LC-ωPBE-D3(BJ)": 7.9}, "agreement": "The 4 methods agree in sign, and span 2.7, or 52% of ωB97M-V's value. They share the structures and the model of the water, whose errors aren't in that spread.", "in_another_continuum": {"ωB97M-V in C-PCM": 6.5}}], "free_energy's_parts_kJ_per_mol": {"ωB97M-V energy in a vacuum": 1376.2, "ωB97M-V SMD solvation": -189.8, "the protons' cited hydration": -1112.5, "B3LYP-D4 nuclear motion, with spin and symmetry": -44.4, "total with no outer waters": 29.5, "ωB97M-V change to the model with outer waters": 11.0, "total with 12 outer waters": 40.5}, "species": [{"species": "[Mg(C₂H₆O₇P₂)(H₂O)₄]", "spin": "singlet", "coordination_number": 6, "shape": "octahedral", "opposite_each_other": ["H₂O and H₂O", "H₂O and phosphoryl O of C₂H₆O₇P₂", "H₂O and phosphoryl O of C₂H₆O₇P₂"], "bonds_to_the_centre": [{"donor": "phosphoryl O of C₂H₆O₇P₂", "B3LYP-D4_lengths_Å": [2.022, 2.044], "ωB97M-V_bond_orders": [0.11, 0.11]}, {"donor": "H₂O", "B3LYP-D4_lengths_Å": [2.105, 2.109, 2.11, 2.114], "ωB97M-V_bond_orders": [0.09, 0.09, 0.09, 0.09]}], "ωB97M-V_charges_e": {"Mg": 1.65, "C₂H₆O₇P₂": -1.79, "H₂O, on average": 0.03}, "the_ligands'_movable_protons_are_on": {"phosphoryl O": 2, "alcohol O": 1}, "most_positive_proton": {"on": "O", "ωB97M-V_charge_e": 0.432, "B3LYP-D4_bond_length_Å": 0.97}, "ωB97M-V_levels_eV": {"highest filled": -9.772, "lowest empty": 0.474}, "ωB97M-V_dipole_D": 24.21, "ωB97M-V_SMD_solvation_energy_kJ_per_mol": -304.3, "B3LYP-D4_zero_point_energy_kJ_per_mol": 542.2, "symmetry_number": 2, "searched": {"relaxations by the learned potential": 924, "constitutions ranked by DFT": 88, "forms that DFT began to relax": 13}, "other_forms": [{"form": "[Mg(C₂H₆O₇P₂)(H₂O)₅]", "spin": "singlet", "shape": "octahedral", "donors": {"phosphoryl O of C₂H₆O₇P₂": 1, "H₂O": 5}, "the_ligands'_movable_protons_are_on": {"phosphoryl O": 2, "alcohol O": 1}, "free_energy_above_it_with_no_outer_waters_kJ_per_mol": {"ωB97M-V": 5.0, "PBE0-D3(BJ)": 1.6, "r²SCAN-D4": -1.2, "LC-ωPBE-D3(BJ)": 7.0}}, {"form": "[Mg(C₂H₆O₇P₂)(H₂O)₃]", "spin": "singlet", "shape": "octahedral", "donors": {"phosphoryl O of C₂H₆O₇P₂": 2, "alcohol OH of C₂H₆O₇P₂": 1, "H₂O": 3}, "the_ligands'_movable_protons_are_on": {"phosphoryl O": 2, "alcohol O, bound to the centre": 1}, "free_energy_above_it_with_no_outer_waters_kJ_per_mol": {"ωB97M-V": 5.9, "PBE0-D3(BJ)": 5.3, "r²SCAN-D4": 8.3, "LC-ωPBE-D3(BJ)": 2.0}}], "B3LYP-D4_harmonic_wavenumbers_cm⁻¹": "41 61 82 88 93 113 122 128 135 139 144 156 171 185 191 205 208 218 230 240 244 254 262 277 283 290 294 306 326 334 350 359 371 381 407 408 425 444 455 490 501 505 518 532 539 544 631 665 777 819 831 841 925 979 1051 1063 1087 1105 1138 1150 1190 1225 1306 1382 1436 1442 1576 1579 1580 1625 3041 3124 3148 3335 3417 3748 3751 3763 3766 3767 3811 3837 3841 3841", "B3LYP-D4_atoms_Å": "Mg 0.000 0.000 0.000; O 0.486 -1.257 -1.537; P 0.222 -1.060 -3.012; O -1.165 -1.321 -3.525; O 1.225 -2.005 -3.845; C 0.671 0.686 -3.460; C 0.764 0.878 -4.974; O 1.911 1.064 -2.829; P -0.624 1.789 -2.710; O -0.688 1.447 -1.235; O -0.410 3.222 -3.066; O -1.968 1.284 -3.437; H 1.596 0.279 -5.376; H -0.161 0.562 -5.474; H 0.948 1.937 -5.209; O -0.375 1.185 1.704; O 1.919 0.881 -0.096; O -1.967 -0.737 0.202; O 0.635 -1.519 1.312; H 2.084 0.976 -1.066; H -2.081 -1.680 0.399; H -0.935 0.844 2.419; H 1.019 -1.287 2.172; H 2.651 0.637 -3.292; H 1.194 -2.226 0.956; H 0.369 1.626 2.142; H -1.982 0.293 -3.492; H 2.660 0.360 0.248; H -2.550 -0.560 -0.554; H 2.111 -2.090 -3.453", "forms_compared_with_outer_waters": {"about": "Each is from its own search, and as DFT left it. Their free energies are by ωB97M-V and the learned potential's vibrations, and are unsure by about 10 kJ/mol. ", "forms": [{"form": "[Mg(C₂H₆O₇P₂)(H₂O)₄]", "spin": "singlet", "shape": "octahedral", "donors": {"phosphoryl O of C₂H₆O₇P₂": 2, "H₂O": 4}, "the_ligands'_movable_protons_are_on": {"phosphoryl O": 2, "alcohol O": 1}, "free_energy_kJ_per_mol": 0}, {"form": "[Mg(C₂H₆O₇P₂)(H₂O)₅]", "spin": "singlet", "shape": "octahedral", "donors": {"phosphoryl O of C₂H₆O₇P₂": 1, "H₂O": 5}, "the_ligands'_movable_protons_are_on": {"phosphoryl O": 2, "alcohol O": 1}, "free_energy_kJ_per_mol": 10}]}, "its_clusters_with_outer_waters": [{"hydrogen_bonds_given_to_the_outer_waters": 7, "hydrogen_bonds_taken_from_them": 9, "ωB97M-V_charge_on_them_e": -0.04, "B3LYP-D4_bonds_to_the_centre_Å": {"phosphoryl O of C₂H₆O₇P₂": [2.044, 2.095], "H₂O": [2.099, 2.1, 2.117, 2.127]}, "ωB97M-V_chemical_potential_less_that_with_no_outer_waters_kJ_per_mol": -38.3}], "the_first_cluster's_B3LYP-D4_atoms_Å": "Mg 0.000 0.000 0.000; O 0.004 -1.229 -1.697; P -0.296 -0.866 -3.150; O -1.747 -0.694 -3.515; O 0.334 -1.941 -4.116; C 0.517 0.753 -3.519; C 0.512 1.044 -5.023; O 1.862 0.686 -3.028; P -0.451 2.039 -2.587; O -0.584 1.588 -1.146; O 0.140 3.413 -2.782; O -1.885 2.025 -3.294; H 1.129 0.296 -5.541; H -0.503 1.013 -5.438; H 0.936 2.041 -5.214; O 0.313 1.110 1.754; O 2.042 0.461 -0.377; O -1.994 -0.313 0.578; O 0.454 -1.725 1.140; H 2.090 0.531 -1.366; H -2.176 -1.225 0.851; H -0.492 1.440 2.208; H 0.928 -1.561 1.970; H 2.326 1.545 -3.208; H 0.963 -2.419 0.676; H 0.919 1.874 1.629; H -2.184 1.086 -3.410; H 2.244 1.364 -0.035; H -2.755 -0.062 -0.024; H 1.246 -2.335 -3.897; O 2.847 3.217 -3.273; H 3.357 3.427 -2.476; H 1.924 3.489 -3.063; O 2.146 2.924 0.815; H 2.879 3.360 1.274; H 1.607 3.644 0.386; O -2.262 1.621 2.574; H -2.669 1.407 3.427; H -2.380 0.831 2.001; O -3.700 -2.123 -2.297; H -3.147 -2.653 -1.681; H -3.017 -1.656 -2.840; O -4.051 0.238 -1.003; H -4.876 0.285 -0.498; H -4.070 -0.642 -1.465; O 0.503 4.717 -0.350; H 0.415 4.333 -1.253; H -0.335 4.444 0.085; O 2.600 -3.097 -3.609; H 3.364 -2.513 -3.735; H 2.519 -3.211 -2.629; O -1.903 3.469 0.438; H -1.513 2.754 -0.113; H -2.095 3.027 1.287; O 1.947 -3.076 -0.947; H 2.702 -2.550 -0.587; H 1.304 -2.411 -1.282; O -1.646 -3.386 -0.833; H -1.618 -3.419 0.135; H -1.032 -2.659 -1.075; O -0.198 4.781 -5.158; H -0.086 4.275 -4.320; H -0.074 4.118 -5.854; O 3.931 -1.453 0.090; H 3.307 -0.690 0.022; H 4.051 -1.600 1.040"}, {"species": "[Mg(C₂H₅O₇P₂)(H₂O)₄]⁻", "spin": "singlet", "coordination_number": 6, "shape": "octahedral", "opposite_each_other": ["H₂O and H₂O", "H₂O and phosphoryl O of C₂H₅O₇P₂", "H₂O and phosphoryl O of C₂H₅O₇P₂"], "bonds_to_the_centre": [{"donor": "phosphoryl O of C₂H₅O₇P₂", "B3LYP-D4_lengths_Å": [2.028, 2.068], "ωB97M-V_bond_orders": [0.11, 0.1]}, {"donor": "H₂O", "B3LYP-D4_lengths_Å": [2.105, 2.107, 2.115, 2.125], "ωB97M-V_bond_orders": [0.09, 0.09, 0.09, 0.09]}], "ωB97M-V_charges_e": {"Mg": 1.64, "C₂H₅O₇P₂": -2.66, "H₂O, on average": 0.0}, "the_ligands'_movable_protons_are_on": {"alcohol O": 1, "phosphoryl O": 1}, "most_positive_proton": {"on": "O", "ωB97M-V_charge_e": 0.432, "B3LYP-D4_bond_length_Å": 0.97}, "ωB97M-V_levels_eV": {"highest filled": -9.247, "lowest empty": 0.561}, "ωB97M-V_dipole_D": 24.87, "ωB97M-V_SMD_solvation_energy_kJ_per_mol": -494.1, "B3LYP-D4_zero_point_energy_kJ_per_mol": 512.4, "symmetry_number": 2, "searched": {"relaxations by the learned potential": 308, "constitutions ranked by DFT": 32, "forms that DFT began to relax": 9}, "other_forms": [{"form": "[Mg(C₂H₅O₇P₂)(H₂O)₄]⁻", "spin": "singlet", "shape": "octahedral", "donors": {"alcohol OH of C₂H₅O₇P₂": 1, "phosphoryl O of C₂H₅O₇P₂": 1, "H₂O": 4}, "the_ligands'_movable_protons_are_on": {"phosphoryl O": 1, "alcohol O, bound to the centre": 1}, "free_energy_above_it_with_no_outer_waters_kJ_per_mol": {"ωB97M-V": 10.6, "PBE0-D3(BJ)": 7.1, "r²SCAN-D4": 8.8, "LC-ωPBE-D3(BJ)": 7.7}}, {"form": "[Mg(C₂H₅O₇P₂)(H₂O)₃]⁻", "spin": "singlet", "shape": "square pyramidal", "donors": {"phosphoryl O of C₂H₅O₇P₂": 2, "H₂O": 3}, "the_ligands'_movable_protons_are_on": {"alcohol O": 1, "phosphoryl O": 1}, "free_energy_above_it_with_no_outer_waters_kJ_per_mol": {"ωB97M-V": 18.1, "PBE0-D3(BJ)": 14.8, "r²SCAN-D4": 19.4, "LC-ωPBE-D3(BJ)": 14.6}}], "B3LYP-D4_harmonic_wavenumbers_cm⁻¹": "39 69 78 96 101 119 126 132 139 148 169 181 187 201 212 221 226 235 240 262 269 280 284 304 304 309 326 338 344 348 378 385 407 417 455 462 480 485 492 509 512 533 549 554 587 630 781 819 880 910 950 960 973 1024 1048 1083 1102 1119 1137 1154 1347 1382 1433 1443 1580 1581 1594 1607 2946 3036 3118 3141 3268 3566 3738 3762 3765 3813 3818 3837 3841", "B3LYP-D4_atoms_Å": "Mg 0.000 0.000 0.000; O 0.200 -2.018 -0.011; P -0.263 -2.955 -1.143; O -1.646 -2.525 -1.673; O -0.161 -4.419 -0.782; C 0.856 -2.600 -2.620; C 1.894 -3.692 -2.866; O 0.014 -2.487 -3.789; P 1.671 -0.960 -2.415; O 0.634 0.057 -1.968; O 2.156 -0.584 -3.912; O 2.918 -1.028 -1.574; H 2.542 -3.821 -1.989; H 2.527 -3.441 -3.731; H 1.388 -4.647 -3.067; O 2.009 0.139 0.679; O -0.599 0.090 2.018; O -0.140 2.109 -0.058; O -2.024 -0.207 -0.541; H -0.892 -2.346 -3.442; H 1.434 -0.633 -4.563; H 2.532 -0.263 -0.066; H 2.367 1.031 0.800; H -1.512 0.341 2.231; H -0.044 0.549 2.667; H -0.885 2.550 0.382; H -0.074 2.525 -0.932; H -2.018 -1.087 -1.040; H -2.380 0.450 -1.156", "forms_compared_with_outer_waters": {"about": "Each is from its own search, and as DFT left it. Their free energies are by ωB97M-V and the learned potential's vibrations, and are unsure by about 10 kJ/mol. ", "forms": [{"form": "[Mg(C₂H₅O₇P₂)(H₂O)₄]⁻", "spin": "singlet", "shape": "octahedral", "donors": {"phosphoryl O of C₂H₅O₇P₂": 2, "H₂O": 4}, "the_ligands'_movable_protons_are_on": {"alcohol O": 1, "phosphoryl O": 1}, "free_energy_kJ_per_mol": 0}, {"form": "[Mg(C₂H₅O₇P₂)(H₂O)₄]⁻", "spin": "singlet", "shape": "octahedral", "donors": {"alcohol OH of C₂H₅O₇P₂": 1, "phosphoryl O of C₂H₅O₇P₂": 1, "H₂O": 4}, "the_ligands'_movable_protons_are_on": {"phosphoryl O": 1, "alcohol O, bound to the centre": 1}, "free_energy_kJ_per_mol": 3}]}, "its_clusters_with_outer_waters": [{"hydrogen_bonds_given_to_the_outer_waters": 6, "hydrogen_bonds_taken_from_them": 10, "ωB97M-V_charge_on_them_e": -0.25, "B3LYP-D4_bonds_to_the_centre_Å": {"phosphoryl O of C₂H₅O₇P₂": [2.058, 2.072], "H₂O": [2.067, 2.115, 2.122, 2.155]}, "ωB97M-V_chemical_potential_less_that_with_no_outer_waters_kJ_per_mol": -34.4}], "the_first_cluster's_B3LYP-D4_atoms_Å": "Mg 0.000 0.000 0.000; O -0.069 -2.049 0.183; P -0.602 -3.050 -0.861; O -1.942 -2.547 -1.438; O -0.646 -4.475 -0.369; C 0.534 -2.948 -2.367; C 1.351 -4.218 -2.583; O -0.325 -2.731 -3.515; P 1.637 -1.477 -2.254; O 0.774 -0.273 -1.903; O 2.239 -1.268 -3.716; O 2.809 -1.715 -1.331; H 2.003 -4.410 -1.720; H 1.980 -4.125 -3.481; H 0.681 -5.079 -2.710; O 1.980 -0.031 0.764; O -0.608 0.491 1.913; O 0.102 2.099 -0.478; O -1.999 -0.027 -0.691; H -1.192 -2.470 -3.134; H 1.571 -0.938 -4.384; H 2.449 -0.671 0.187; H 2.436 0.824 0.606; H -1.574 0.383 2.067; H -0.137 0.044 2.663; H -0.500 2.695 -0.006; H -0.040 2.266 -1.436; H -2.119 -0.958 -1.038; H -2.260 0.582 -1.426; O 1.428 -2.879 2.261; H 2.306 -3.021 1.837; H 0.856 -2.587 1.501; O -3.644 -4.414 -2.367; H -4.415 -3.945 -2.717; H -3.055 -3.703 -1.995; O 4.562 0.535 -1.488; H 4.011 -0.274 -1.448; H 4.009 1.218 -1.062; O 2.860 2.440 -0.127; H 3.124 3.153 0.474; H 1.895 2.549 -0.271; O -2.648 1.593 -2.793; H -3.037 2.440 -2.527; H -1.736 1.811 -3.090; O 0.105 -5.353 2.096; H 0.636 -4.567 2.349; H -0.210 -5.092 1.195; O 3.666 -3.328 0.687; H 4.515 -2.939 0.946; H 3.363 -2.784 -0.080; O -3.339 0.117 1.699; H -3.885 0.915 1.772; H -3.030 0.098 0.762; O 0.206 -0.537 -5.299; H -0.259 -1.268 -4.845; H -0.107 0.272 -4.855; O 0.038 1.821 -3.305; H 0.442 1.010 -2.894; H 0.755 2.314 -3.731; O -1.796 -5.070 -4.384; H -2.505 -4.913 -3.720; H -1.157 -4.356 -4.191; O 0.848 -0.756 3.839; H 0.342 -1.098 4.591; H 1.132 -1.561 3.329"}], "run_times": ["a search by a learned potential (OrbMol-v2, with a cheap continuum), with single points by B3LYP-D4 in C-PCM water in PySCF (33 atoms): 777 s on 16 vCPUs (AMD EPYC).", "relaxation of the likeliest forms by B3LYP-D4 in C-PCM water, in PySCF, 4 runs (32 to 33 atoms): 219 to 1,702 s each on 16 vCPUs (AMD EPYC).", "a search by a learned potential (OrbMol-v2, with a cheap continuum), with single points and forces by B3LYP-D4 in C-PCM water in PySCF, 3 runs (32 to 33 atoms): 1,072 to 1,853 s each on 16 vCPUs (AMD EPYC).", "a search by a learned potential (OrbMol-v2, with a cheap continuum), with single points by B3LYP-D4 in C-PCM water in PySCF (3 atoms): 18 s on 8 vCPUs (AMD EPYC).", "relaxation of the likeliest forms by B3LYP-D4 in C-PCM water, in PySCF (3 atoms): 17 s on 4 vCPUs (AMD EPYC).", "vibrations by B3LYP-D4 in C-PCM water, in PySCF (3 atoms): 5 s on 4 vCPUs (AMD EPYC).", "def2-TZVPD single points in PySCF, in four functionals in SMD water, and in ωB97M-V also in C-PCM and a vacuum (3 atoms): 11 s on 4 vCPUs (AMD EPYC).", "def2-TZVPD single points in PySCF, in four functionals in SMD water, and in ωB97M-V also in C-PCM and a vacuum, 9 runs (26 to 33 atoms): 726 to 1,439 s each on 8 vCPUs (AMD EPYC, Intel Xeon).", "vibrations by B3LYP-D4 in C-PCM water, in PySCF, 4 runs (29 to 33 atoms): 949 to 1,605 s each on 32 vCPUs (AMD EPYC, Intel Xeon).", "vibrations by B3LYP-D4 in C-PCM water, in PySCF, 2 runs (26 to 27 atoms): 1,331 to 1,345 s each on 16 vCPUs (AMD EPYC, Intel Xeon).", "a search of outer waters by a learned potential (OrbMol-v2, with a cheap continuum), 4 runs (65 to 69 atoms): 911 to 1,769 s each on 32 vCPUs (AMD EPYC, Intel Xeon).", "relaxation with outer waters by B3LYP-D4 in C-PCM water, in PySCF, 4 runs (65 to 69 atoms): 1,262 to 1,845 s each on 32 vCPUs (AMD EPYC, Intel Xeon).", "def2-TZVPD single points in PySCF, in three functionals in SMD water (69 atoms): 1,364 s on 60 vCPUs (Intel Xeon).", "def2-TZVPD single points in PySCF, in three functionals in SMD water, 3 runs (65 to 66 atoms): 1,409 to 1,529 s each on 32 vCPUs (AMD EPYC).", "vibrations with outer waters by B3LYP-D4 in C-PCM water, in PySCF, 9 runs (65 to 66 atoms): 2,571 to 4,260 s each on 32 vCPUs (AMD EPYC, Intel Xeon)."]}